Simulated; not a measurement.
{"formula": "Co20Al3B6", "space_group": "Fm-3m", "property": "shifts of the vibrations at Γ with pressure", "method": {"name": "harmonic modes at Γ, from force constants by displacements in r²SCAN, in cells with 2% less and more volume, with the shape and atoms relaxed, in the same magnetic order", "program": "The DFT code, with our own scripts for the modes and their slopes", "known_error": "In our only test on a metal, Sb, the slope was nearly twice the measured one, while in 14 insulators without moments, half of 62 measured slopes, all under 10 cm⁻¹ per GPa, were met within 0.4."}, "notes": ["A Grüneisen parameter is −d ln ν/d ln V, and a slope is that times the frequency over the bulk modulus, both at zero pressure and 0 K.", "In our tests, two codes' Grüneisen parameters differed by up to 0.15 for lines above 170 cm⁻¹, and mostly by up to 0.4 for those from 90 to 150, and none under 90 was compared. For a line near 90 cm⁻¹ that pressure softens fast, they were −5.9 and −4.4.", "The k-points can move a metal's low modes far: in our tests a denser mesh raised one by half in one metal, and made a large imaginary one real in another.", "The remaining notes are on the crystal's structure and ground state.", "r²SCAN puts the magnetic metals Cr, Fe and Co too low in energy beside many of their compounds, so one that has been made can seem unstable, most of all where that element is among its competing phases.", "r²SCAN can give a metal moments that are too large, or that the real one lacks, and can choose the wrong order."], "caution": "Some of these results are doubtful; see the notes after them.", "structure": {"cell": {"a": 10.398}, "sites": [["Co", "32f", 0.3824, 0.3824, 0.3824], ["Co", "48h", 0, 0.1719, 0.1719], ["Al", "4a", 0, 0, 0], ["Al", "8c", 0.25, 0.25, 0.25], ["B", "24e", 0.2757, 0, 0]], "relaxed_in": "r²SCAN", "starting_structure": "a calculated one from the Materials Project"}, "values": {"highest_mode_slope_cm-1_per_GPa": 4.7, "highest_mode_gruneisen_parameter": 1.78, "least_gruneisen_parameter_of_modes_from_50_cm-1": 1.38, "modes": [{"frequency_cm-1": 131, "symmetry": "T2g", "allowed_in": "Raman", "gruneisen_parameter": 3.4, "slope_cm-1_per_GPa": 2.0, "kinetic_energy_and_motion": "Co 75%, Al 25%"}, {"frequency_cm-1": 137, "symmetry": "Eu", "allowed_in": "neither Raman nor infrared", "gruneisen_parameter": 2.9, "slope_cm-1_per_GPa": 1.8, "kinetic_energy_and_motion": "Co 100%"}, {"frequency_cm-1": 141, "symmetry": "T1u", "allowed_in": "infrared", "gruneisen_parameter": 2.5, "slope_cm-1_per_GPa": 1.6, "kinetic_energy_and_motion": "Co 78%, Al 20%"}, {"frequency_cm-1": 143, "symmetry": "T1g", "allowed_in": "neither Raman nor infrared", "gruneisen_parameter": 2.9, "slope_cm-1_per_GPa": 1.9, "kinetic_energy_and_motion": "Co 98%"}, {"frequency_cm-1": 177, "symmetry": "A2u", "allowed_in": "neither Raman nor infrared", "gruneisen_parameter": 2.47, "slope_cm-1_per_GPa": 2.0, "kinetic_energy_and_motion": "Co 100%"}, {"frequency_cm-1": 181, "symmetry": "T2u", "allowed_in": "neither Raman nor infrared", "gruneisen_parameter": 1.78, "slope_cm-1_per_GPa": 1.5, "kinetic_energy_and_motion": "Co 100%"}, {"frequency_cm-1": 189, "symmetry": "T1u", "allowed_in": "infrared", "gruneisen_parameter": 2.52, "slope_cm-1_per_GPa": 2.2, "kinetic_energy_and_motion": "Co 76%, Al 22%"}, {"frequency_cm-1": 192, "symmetry": "T2g", "allowed_in": "Raman", "gruneisen_parameter": 2.79, "slope_cm-1_per_GPa": 2.4, "kinetic_energy_and_motion": "Co 98%"}, {"frequency_cm-1": 195, "symmetry": "Eg", "allowed_in": "Raman", "gruneisen_parameter": 1.38, "slope_cm-1_per_GPa": 1.2, "kinetic_energy_and_motion": "Co 90%"}, {"frequency_cm-1": 200, "symmetry": "T1u", "allowed_in": "infrared", "gruneisen_parameter": 4.14, "slope_cm-1_per_GPa": 3.8, "kinetic_energy_and_motion": "Co 80%, Al 17%"}, {"frequency_cm-1": 204, "symmetry": "T1g", "allowed_in": "neither Raman nor infrared", "gruneisen_parameter": 1.99, "slope_cm-1_per_GPa": 1.8, "kinetic_energy_and_motion": "Co 97%"}, {"frequency_cm-1": 221, "symmetry": "T2u", "allowed_in": "neither Raman nor infrared", "gruneisen_parameter": 2.39, "slope_cm-1_per_GPa": 2.4, "kinetic_energy_and_motion": "Co 99%"}, {"frequency_cm-1": 222, "symmetry": "T1g", "allowed_in": "neither Raman nor infrared", "gruneisen_parameter": 2.5, "slope_cm-1_per_GPa": 2.5, "kinetic_energy_and_motion": "Co 96%"}, {"frequency_cm-1": 226, "symmetry": "A2g", "allowed_in": "neither Raman nor infrared", "gruneisen_parameter": 2.64, "slope_cm-1_per_GPa": 2.7, "kinetic_energy_and_motion": "Co 100%"}, {"frequency_cm-1": 232, "symmetry": "A2u", "allowed_in": "neither Raman nor infrared", "gruneisen_parameter": 3.12, "slope_cm-1_per_GPa": 3.3, "kinetic_energy_and_motion": "Co 100%"}, {"frequency_cm-1": 237, "symmetry": "Eu", "allowed_in": "neither Raman nor infrared", "gruneisen_parameter": 2.63, "slope_cm-1_per_GPa": 2.8, "kinetic_energy_and_motion": "Co 100%"}, {"frequency_cm-1": 250, "symmetry": "A1g", "allowed_in": "Raman", "gruneisen_parameter": 3.53, "slope_cm-1_per_GPa": 4.0, "kinetic_energy_and_motion": "Co 93%"}, {"frequency_cm-1": 261, "symmetry": "T2g", "allowed_in": "Raman", "gruneisen_parameter": 2.5, "slope_cm-1_per_GPa": 3.0, "kinetic_energy_and_motion": "Co 93%"}, {"frequency_cm-1": 268, "symmetry": "T2u", "allowed_in": "neither Raman nor infrared", "gruneisen_parameter": 2.13, "slope_cm-1_per_GPa": 2.6, "kinetic_energy_and_motion": "Co 91%"}, {"frequency_cm-1": 286, "symmetry": "T1u", "allowed_in": "infrared", "gruneisen_parameter": 2.11, "slope_cm-1_per_GPa": 2.7, "kinetic_energy_and_motion": "Co 92%"}, {"frequency_cm-1": 294, "symmetry": "Eg", "allowed_in": "Raman", "gruneisen_parameter": 1.7, "slope_cm-1_per_GPa": 2.3, "kinetic_energy_and_motion": "Co 98%"}, {"frequency_cm-1": 298, "symmetry": "T2g", "allowed_in": "Raman", "gruneisen_parameter": 1.91, "slope_cm-1_per_GPa": 2.6, "kinetic_energy_and_motion": "Co 99%"}, {"frequency_cm-1": 304, "symmetry": "A1g", "allowed_in": "Raman", "gruneisen_parameter": 1.73, "slope_cm-1_per_GPa": 2.4, "kinetic_energy_and_motion": "Co 99%"}, {"frequency_cm-1": 317, "symmetry": "Eg", "allowed_in": "Raman", "gruneisen_parameter": 1.94, "slope_cm-1_per_GPa": 2.8, "kinetic_energy_and_motion": "Co 99%"}, {"frequency_cm-1": 320, "symmetry": "T2g", "allowed_in": "Raman", "gruneisen_parameter": 2.23, "slope_cm-1_per_GPa": 3.2, "kinetic_energy_and_motion": "Al 69%, Co 30%"}, {"frequency_cm-1": 327, "symmetry": "T1u", "allowed_in": "infrared", "gruneisen_parameter": 2.23, "slope_cm-1_per_GPa": 3.3, "kinetic_energy_and_motion": "Al 60%, Co 38%"}, {"frequency_cm-1": 336, "symmetry": "T1u", "allowed_in": "infrared", "gruneisen_parameter": 1.91, "slope_cm-1_per_GPa": 2.9, "kinetic_energy_and_motion": "Al 69%, Co 31%"}, {"frequency_cm-1": 459, "symmetry": "T1u", "allowed_in": "infrared", "gruneisen_parameter": 3.64, "slope_cm-1_per_GPa": 7.6, "kinetic_energy_and_motion": "B 94%; stretches Co–B"}, {"frequency_cm-1": 483, "symmetry": "A1g", "allowed_in": "Raman", "gruneisen_parameter": 2.76, "slope_cm-1_per_GPa": 6.0, "kinetic_energy_and_motion": "B 93%; stretches Co–B"}, {"frequency_cm-1": 497, "symmetry": "Eg", "allowed_in": "Raman", "gruneisen_parameter": 1.95, "slope_cm-1_per_GPa": 4.4, "kinetic_energy_and_motion": "B 87%; stretches Co–B"}, {"frequency_cm-1": 548, "symmetry": "T2g", "allowed_in": "Raman", "gruneisen_parameter": 2.72, "slope_cm-1_per_GPa": 6.8, "kinetic_energy_and_motion": "B 96%; stretches Co–B"}, {"frequency_cm-1": 563, "symmetry": "T1u", "allowed_in": "infrared", "gruneisen_parameter": 1.99, "slope_cm-1_per_GPa": 5.1, "kinetic_energy_and_motion": "B 90%; stretches Co–B"}, {"frequency_cm-1": 575, "symmetry": "T1g", "allowed_in": "neither Raman nor infrared", "gruneisen_parameter": 1.64, "slope_cm-1_per_GPa": 4.3, "kinetic_energy_and_motion": "B 90%; stretches Co–B"}, {"frequency_cm-1": 587, "symmetry": "T2u", "allowed_in": "neither Raman nor infrared", "gruneisen_parameter": 1.78, "slope_cm-1_per_GPa": 4.7, "kinetic_energy_and_motion": "B 91%; stretches Co–B"}], "bulk_modulus_GPa": 220}, "ground_state": {"method": "r²SCAN", "program": "dft", "energy_above_hull_meV_per_atom": 34, "magnetic_order": "ferromagnetic"}, "notes_on_the_results": {"notes": ["If it's really a metal, free electrons largely hide the infrared lines.", "A separate calculation of its harmonic spectrum, by frozen waves, found no imaginary mode at its own wavevectors."]}, "run_times": {"this_property": ["r²SCAN relaxation in a fixed cell, 3 runs (29 atoms, 7×7×7 k-mesh, spin-polarised): from 45 s (4 steps) to 48 s (3 steps) on 16 vCPUs (AMD EPYC), summing to 2.3 min.", "r²SCAN finite-difference Γ-point phonons with their ground state, 3 runs (29 atoms, 7×7×7 k-mesh, spin-polarised): 30 to 35 min each on 16 vCPUs (AMD EPYC), summing to 98 min.", "Together these used 27 vCPU-hours."]}}